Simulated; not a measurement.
{"formula": "Y5Ge6", "space_group": "Cmmm", "property": "surface energy and work function", "of": {"face": "(0 1 0)", "terminations": ["Y, with Ge at 0.56 Å beneath it as cut", "Y, with Ge at 0.43 Å beneath it as cut"]}, "method": {"name": "r²SCAN on a slab", "program": "dft", "known_error": "In our r²SCAN tests, work functions were 0.2 eV too low on average and up to 0.7 (37 faces of 16 crystals), and five elements' mean surface energies within 21% of measurement; compounds' are untested."}, "notes": ["The surface stress is rough: in our test on one face of a metal, it went from 0.8 to 1.9 N/m with the mesh and the thickness.", "The cut breaks 11.8 Y–Ge (2.89 to 3.02 Å) bonds per nm², for the two new faces together.", "The slab's two sides differ, so its energy and stress are their means, and any pair of numbers is in the order of the terminations.", "The slab is bare and stoichiometric. A learned potential (PET-OMat) chose its cut and starting positions, from which r²SCAN relaxed it, with its middle held. A reconstruction may have been missed, and no other thickness was tried."], "caution": "Some of these results are doubtful; see the notes after them.", "values": {"mean_surface_energy_J_per_m2": 0.84, "work_function_eV": [2.52, 3.63], "mean_tensile_surface_stress_averaged_over_directions_N_per_m": 1.5, "outer_atoms_move_out_from_slab_middle_A": [{"Y": -0.07}, {"Y": -0.06}]}, "structure": {"cell": {"a": 3.971, "b": 29.012, "c": 4.262}, "sites": [["Y", "2a", 0, 0, 0], ["Y", "4i", 0, 0.3856, 0], ["Y", "4j", 0, 0.1992, 0.5], ["Ge", "4i", 0, 0.2813, 0], ["Ge", "4j", 0, 0.0996, 0.5], ["Ge", "4j", 0, 0.4581, 0.5]], "relaxed_in": "r²SCAN", "starting_structure": "a calculated one from the Alexandria database", "slab": {"atoms": 22, "thickness_A": 14.5, "surface_cell": {"a": 5.83, "b": 5.83, "gamma": 85.9}}}, "ground_state": {"method": "r²SCAN", "program": "dft", "energy_above_hull_meV_per_atom": 45, "magnetic_order": "none"}, "notes_on_the_results": {"notes": ["Relaxing doubles the face's cell.", "It moves Ge atoms by up to 1.0 Å, so the values are of a face that has rearranged, and may no longer end as it was cut.", "Another cut of this face gives 0.79 J/m²."]}, "run_times": {"this_property": ["The learned potential PET-OMat, first guess at the structure, which DFT may not use (11 atoms): 12 s on 4 vCPUs (AMD EPYC).", "The learned potential PET-OMat, screening and relaxations of candidate slabs, 3 runs (at most 112 atoms): from 41 s (1 face) to 4.2 min (14 faces) on 16 vCPUs (AMD EPYC), summing to 6.2 min.", "r²SCAN relaxation in a fixed cell, 5 runs (cell with vacuum): from 31 s (22 atoms, 45 k-points, 5 steps) to 69 s (33 atoms, 30 k-points, 5 steps) on 16 vCPUs (AMD EPYC), summing to 3.9 min.", "r²SCAN single point, 9 runs: from 28 s (22 atoms, 91 k-points, cell with vacuum) to 71 s (33 atoms, 56 k-points, cell with vacuum) on 16 vCPUs (AMD EPYC), summing to 6.6 min.", "Together these used 4.5 vCPU-hours.", "These runs were for 5 cuts of its faces together."]}}